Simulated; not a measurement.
{"formula": "Fe2CoPt", "space_group": "I4/mmm", "property": "relaxed structure and formation energy", "method": {"name": "r²SCAN", "program": "dft", "known_error": "On magnetic metals in our tests, it missed measured formation enthalpies by 0.08 eV per atom and volumes by 2% on average. Its competing phases and elements may have used any of our builds. Put on one zero, their energies agreed within 0.13 meV per atom in nine of ten, but about one magnetic run in fifty ended in another state."}, "notes": ["A learned potential took the relaxation's first steps, and DFT finished it. No distortion of lower symmetry was looked for, except any that an order of spins or orbitals brings, so the crystal may be unstable against one.", "The values with spin–orbit coupling rest on a further run, with no atom moved and the spins started along c. All the others leave it out.", "The hull is built from a list of measured and predicted phases of these elements, in the same method. Most of those were relaxed by a learned potential and then loosely by DFT, which in a few left the potential's cell as it was.", "In our tests the cohesive energies of 22 transition metals missed by 0.4 eV per atom on average, and a compound carries its elements' errors in proportion.", "The states at the Fermi level are averaged over about 0.1 eV.", "The formation energy is relative to ferromagnetic bcc Fe, ferromagnetic fcc Co (lower in r²SCAN than its usual form) and fcc Pt.", "Our list of phases has no other structure of this formula, so none was compared.", "r²SCAN puts the magnetic metals Cr, Fe and Co too low in energy beside many of their compounds, so one that has been made can seem unstable, most of all where that element is among its competing phases. In our tests, the formation energies of CoSb, Co₂P, Zr₂Co, HfCo₂, FeGe, FeSi and Cr₃Si lay about 0.1 to 0.2 eV per atom above measured ones, but those of Pt's alloys with Cr or Fe (CrPt₃, FePt, FePt₃ and Fe₃Pt) lay about as far below.", "r²SCAN can give a metal moments that are too large, or that the real one lacks, and can choose the wrong order."], "structure": {"cell": {"a": 3.917, "c": 6.714}, "sites": [["Fe", "4d", 0, 0.5, 0.25], ["Co", "2a", 0, 0, 0], ["Pt", "2b", 0, 0, 0.5]], "relaxed_in": "r²SCAN", "before_relaxation": {"source": "a calculated one from the Alexandria database", "space_group": "I4/mmm", "cell": {"a": 3.728, "c": 7.348}, "sites": [["Fe", "4d", 0, 0.5, 0.25], ["Co", "2a", 0, 0, 0], ["Pt", "2b", 0, 0, 0.5]]}}, "values": {"formation_energy_eV_per_atom": -0.182, "energy_above_hull_meV_per_atom": 98, "cohesive_energy_eV_per_atom": 5.12, "band_gap_eV": 0.0, "states_at_fermi_level_per_eV_per_atom": 0.63, "unenhanced_sommerfeld_coefficient_mJ_per_K2_per_mol_of_atoms": 1.49, "density_g_per_cm3": 11.79, "volume_Å3_per_atom": 12.87, "magnetic_order": "ferromagnetic", "kind_of_order_is_decided_in_this_method": true, "net_moment_μB_per_formula_unit": 8.4, "formation_energy_with_spin_orbit_eV_per_atom": -0.178, "band_gap_with_spin_orbit_eV": 0.0, "states_at_fermi_level_with_spin_orbit_per_eV_per_atom": 0.66, "dimensions_of_bonding": 3, "is_polar": false, "nearest_neighbours_Å": {"Fe–Co": 2.58, "Fe–Pt": 2.58}, "neighbours": {"Fe": "4 Co at 2.58 Å, 4 Pt at 2.58 Å and 4 Fe at 2.77 Å [cuboctahedron]", "Co": "8 Fe at 2.58 Å and 4 Pt at 2.77 Å [cuboctahedron]", "Pt": "8 Fe at 2.58 Å and 4 Co at 2.77 Å [cuboctahedron]"}, "shortest_distances_of_other_pairs_Å": {"Co–Co": 3.92, "Pt–Pt": 3.92}, "lowest_mixture_of_other_formulas": [{"formula": "FeCo", "space_group": "Pm-3m", "share_of_atoms": 0.5, "formation_energy_eV_per_atom": -0.219, "structure_is_from": "the Materials Project"}, {"formula": "FePt", "space_group": "P4/mmm", "share_of_atoms": 0.5, "formation_energy_eV_per_atom": -0.341, "structure_is_from": "the Materials Project"}], "energy_above_that_mixture_meV_per_atom": 98}, "run_times": {"relaxation_and_ground_state": ["The learned potential PET-OMat, first guess at the structure, which DFT may not use (4 atoms): 7 s on 4 vCPUs (Intel Xeon).", "r²SCAN single point, 16 runs: from 6 s (4 atoms, 800 k-points, light settings) to 34 s (8 atoms, 432 k-points, spin-polarised, light settings) on 4 vCPUs (Intel Xeon), summing to 3.7 min.", "r²SCAN single point, 5 runs (spin-polarised): from 7 s (16 atoms, 216 k-points, light settings) to 31 s (8 atoms, 980 k-points) on 16 vCPUs, summing to 94 s.", "r²SCAN relaxation, 2 runs (4 atoms, 800 k-points, spin-polarised): 13 s (2 steps) and 24 s (8 steps) on 4 vCPUs (Intel Xeon).", "r²SCAN relaxation, 3 runs (spin-polarised): from 26 s (8 atoms, 400 k-points, 4 steps) to 47 s (8 atoms, 400 k-points, 9 steps) on 16 vCPUs (Intel Xeon), summing to 1.7 min.", "r²SCAN single point with band energies (4 atoms, 4,500 k-points, bands at 336 k-points, spin-polarised): 16 s on 16 vCPUs (Intel Xeon).", "r²SCAN single point with density of states (4 atoms, 15×15×15 k-mesh, spin-polarised): 16 s on 16 vCPUs (Intel Xeon).", "r²SCAN+SOC single point with density of states (4 atoms, 15×15×15 k-mesh): 24 s on 16 vCPUs (Intel Xeon).", "Together these used 85 vCPU-minutes."]}}